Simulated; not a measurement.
{"material": "amorphous Si₀.₇Ca₀.₃O₁.₇ on GaAs", "family": "amorphous insulators on silicon, germanium and other cubic channels", "design": {"channel": "GaAs", "host": "Si", "guest": "Ca", "share": 0.3, "nitrogen": 0}, "what": "one periodic stack of amorphous Si₀.₇Ca₀.₃O₁.₇ and GaAs(001), with two interfaces", "formula": "Ca16Ga48As40O102Si37", "method": "A stack is periodic, with two abrupt interfaces on GaAs(001), and has no native oxide, interlayer, hydrogen or fixed charge. Both of the channel's faces end in Ga. The insulator has just enough extra anions to take the electrons of the faces' cut bonds. The insulator was melted and quenched between the faces by the learned potential PET-MAD, with every mass set to 25 u, under restraints that keep the channel whole, its back bonds free of anions, the anions apart and the film unpolarised. Then r²SCAN relaxed it for up to about eight steps at one k-point, with the channel's inner planes held, and lined up the two sides by the potentials at their atoms. The insulator's edges are medians over 6 cells of the glass alone, which PET-MAD quenched and r²SCAN relaxed. They are from PBE0 with 1/ε∞ of exact exchange, in one snapshot of PET-MAD's zero-point and 300 K vibrations. The channel's edges are HSE06's at r²SCAN's lattice, with the valence edge raised as spin–orbit coupling raises r²SCAN's. The code is our DFT code, but for the channel's lattice and spin–orbit shift and the glass's ε∞, which are VASP's.", "check_against_measurements": {"summary": "This method failed its check, against internal photoemission from one group on 12 channels and photoemission from seven groups on silicon. Between channels, a change in the insulator's conduction edge over the channel's valence edge was 0.68 eV off (root mean square), where 0.5 was allowed and predicting no change gives 0.70. A change of insulator was 0.69 eV off for electrons, against 0.64, and 0.87 for holes, against 0.92. Without silica, both were about twice as far off as predicting no change. Against internal photoemission, the conduction edges of insulators other than silica lay 0.5 eV too low on silicon, on average, and 0.5 eV too high on germanium. Barriers for holes were 0.7 eV too high on average, and Al₂O₃'s and HfO₂'s on silicon 0.9 to 2.3 eV too high. Nine of the alloy channels weren't compared, SiGe among them. The channel's gap, which the barrier for electrons subtracts, is unchecked, as are the density, the permittivity and the bonds.", "properties": {}}, "caveats": ["The potential feels no long-range field, and it sets where the ions near the interface end up, and so the interface's dipole. Melting eight pairs again in r²SCAN moved their mean barriers by up to 0.7 eV, and the standard errors leave that out.", "A stack has a gap if r²SCAN gives it over 0.3 eV at its one k-point. The others are averaged in, and the mean is unsound if they are the majority.", "By our own rule, a cell is partly crystallised if its cations' strongest Bragg peak is over half a perfect crystal's. Glassy ones have 0.15 to 0.4 of it, and some lie between.", "The hybrid's gaps of these glasses can miss those of real films by about 2 eV either way. Silica's is 9.9 eV against a measured 8.9 (Afanas'ev and Stesmans, 2000)."], "this_stack": {"electron_barrier_ev": 2.453, "hole_barrier_ev": 4.539, "r2scan_gap_at_one_k_point_ev": 1.905}, "mean_of_all_stacks": {"electron_barrier_ev": 2.799, "hole_barrier_ev": 4.192, "percent_with_a_gap": 100.0}, "partly_crystallised": false, "strongest_bragg_peak_of_the_cations": 0.16, "mean_atom_of_the_channel_faces": {"bonds_to_insulator_anions": 2.062, "bonds_to_insulator_cations": 0.125, "bonds_along_the_face": 0.0, "share_with_under_four_bonds": 0.062}, "largest_force_left_ev_angstrom": 0.071, "quench_ps": 13.8, "structure_from_learned_potential": {"lattice_angstrom": [[11.336, 0.0, 0.0], [0.0, 11.336, 0.0], [0.0, 0.0, 34.247]], "sites_fractional": [["Ga", 0.0221, 0.0205, 0.4114], ["Ga", 0.2389, 0.2569, 0.4137], ["Ga", 0.9991, 0.5283, 0.4165], ["Ga", 0.2695, 0.7806, 0.4042], ["Ga", 0.4982, 0.9904, 0.411], ["Ga", 0.7541, 0.2297, 0.4193], ["Ga", 0.5231, 0.5374, 0.4134], ["Ga", 0.7218, 0.7628, 0.4118], ["As", 0.1219, 0.3915, 0.3737], ["As", 0.3783, 0.1367, 0.3756], ["As", 0.1206, 0.8811, 0.3693], ["As", 0.3755, 0.6243, 0.3692], ["As", 0.6303, 0.3743, 0.3798], ["As", 0.8839, 0.1338, 0.372], ["As", 0.6266, 0.8886, 0.3656], ["As", 0.8618, 0.6326, 0.3744], ["Ga", 0.0072, 0.259, 0.331], ["Ga", 0.2558, 0.0075, 0.3315], ["Ga", 0.9938, 0.747, 0.3314], ["Ga", 0.2512, 0.4999, 0.3301], ["Ga", 0.5041, 0.256, 0.3334], ["Ga", 0.7598, 0.0079, 0.3297], ["Ga", 0.5016, 0.7522, 0.3298], ["Ga", 0.7485, 0.4987, 0.3329], ["As", 0.125, 0.125, 0.2896], ["As", 0.375, 0.375, 0.2896], ["As", 0.125, 0.625, 0.2896], ["As", 0.375, 0.875, 0.2896], ["As", 0.625, 0.125, 0.2896], ["As", 0.875, 0.375, 0.2896], ["As", 0.625, 0.625, 0.2896], ["As", 0.875, 0.875, 0.2896], ["Ga", 0.0, 0.0, 0.2483], ["Ga", 0.25, 0.25, 0.2483], ["Ga", 0.0, 0.5, 0.2483], ["Ga", 0.25, 0.75, 0.2483], ["Ga", 0.5, 0.0, 0.2483], ["Ga", 0.75, 0.25, 0.2483], ["Ga", 0.5, 0.5, 0.2483], ["Ga", 0.75, 0.75, 0.2483], ["As", 0.125, 0.375, 0.2069], ["As", 0.375, 0.125, 0.2069], ["As", 0.125, 0.875, 0.2069], ["As", 0.375, 0.625, 0.2069], ["As", 0.625, 0.375, 0.2069], ["As", 0.875, 0.125, 0.2069], ["As", 0.625, 0.875, 0.2069], ["As", 0.875, 0.625, 0.2069], ["Ga", 0.0, 0.25, 0.1655], ["Ga", 0.25, 0.0, 0.1655], ["Ga", 0.0, 0.75, 0.1655], ["Ga", 0.25, 0.5, 0.1655], ["Ga", 0.5, 0.25, 0.1655], ["Ga", 0.75, 0.0, 0.1655], ["Ga", 0.5, 0.75, 0.1655], ["Ga", 0.75, 0.5, 0.1655], ["As", 0.125, 0.125, 0.1241], ["As", 0.375, 0.375, 0.1241], ["As", 0.125, 0.625, 0.1241], ["As", 0.375, 0.875, 0.1241], ["As", 0.625, 0.125, 0.1241], ["As", 0.875, 0.375, 0.1241], ["As", 0.625, 0.625, 0.1241], ["As", 0.875, 0.875, 0.1241], ["Ga", 0.0001, 0.9996, 0.0844], ["Ga", 0.2551, 0.2517, 0.0824], ["Ga", 0.0032, 0.496, 0.0825], ["Ga", 0.2607, 0.7443, 0.0807], ["Ga", 0.5051, 0.9947, 0.0806], ["Ga", 0.755, 0.2444, 0.0831], ["Ga", 0.4991, 0.4972, 0.0809], ["Ga", 0.7566, 0.7441, 0.0824], ["As", 0.1374, 0.3776, 0.0406], ["As", 0.3888, 0.1359, 0.0395], ["As", 0.1362, 0.8873, 0.0455], ["As", 0.382, 0.619, 0.0359], ["As", 0.6318, 0.3638, 0.0409], ["As", 0.876, 0.1145, 0.0408], ["As", 0.6311, 0.8636, 0.039], ["As", 0.8995, 0.635, 0.0418], ["Ga", 0.0177, 0.2339, 0.0063], ["Ga", 0.2439, 0.0243, 0.0046], ["Ga", 0.0406, 0.7863, 0.9932], ["Ga", 0.2283, 0.5241, 0.9911], ["Ga", 0.5134, 0.2486, 0.9928], ["Ga", 0.7857, 0.9567, 0.0], ["Ga", 0.5384, 0.7141, 0.9944], ["Ga", 0.7404, 0.5281, 0.0157], ["O", 0.8176, 0.2697, 0.4659], ["O", 0.2501, 0.7585, 0.4583], ["O", 0.7398, 0.0009, 0.9499], ["O", 0.5726, 0.1667, 0.9516], ["O", 0.382, 0.4565, 0.754], ["O", 0.2042, 0.0747, 0.5074], ["Si", 0.3997, 0.0127, 0.679], ["O", 0.5445, 0.3221, 0.6181], ["O", 0.8279, 0.788, 0.631], ["O", 0.6457, 0.1676, 0.5676], ["O", 0.3338, 0.2554, 0.6459], ["O", 0.2979, 0.5661, 0.6892], ["O", 0.8952, 0.7827, 0.7076], ["O", 0.3986, 0.866, 0.4133], ["O", 0.4519, 0.4691, 0.8274], ["O", 0.3364, 0.556, 0.9428], ["O", 0.7418, 0.3788, 0.5836], ["Si", 0.8586, 0.2506, 0.7893], ["O", 0.3557, 0.6998, 0.627], ["Si", 0.6345, 0.1222, 0.7049], ["O", 0.7694, 0.8699, 0.4527], ["O", 0.3326, 0.0259, 0.6366], ["O", 0.2962, 0.0621, 0.7098], ["Si", 0.6407, 0.176, 0.8453], ["O", 0.1948, 0.0417, 0.9061], ["O", 0.9381, 0.1519, 0.7681], ["Si", 0.6665, 0.5865, 0.7179], ["O", 0.5949, 0.7232, 0.5169], ["O", 0.0994, 0.249, 0.9087], ["O", 0.3063, 0.9403, 0.9642], ["Si", 0.2692, 0.9918, 0.7515], ["Ca", 0.1449, 0.544, 0.5559], ["Si", 0.0214, 0.0523, 0.7901], ["Ca", 0.4629, 0.7639, 0.468], ["O", 0.0356, 0.2277, 0.494], ["O", 0.3793, 0.3597, 0.8923], ["O", 0.6791, 0.4473, 0.7067], ["O", 0.755, 0.9678, 0.5847], ["O", 0.5302, 0.1001, 0.83], ["Si", 0.9511, 0.5627, 0.8809], ["Si", 0.3433, 0.4243, 0.7996], ["Si", 0.0976, 0.1046, 0.4789], ["O", 0.8392, 0.5674, 0.853], ["O", 0.481, 0.7659, 0.8711], ["Ca", 0.5267, 0.7508, 0.6534], ["O", 0.6078, 0.6644, 0.431], ["O", 0.9503, 0.5003, 0.5924], ["O", 0.5458, 0.969, 0.9078], ["Si", 0.4164, 0.4457, 0.9311], ["O", 0.4399, 0.523, 0.462], ["O", 0.272, 0.8237, 0.8957], ["O", 0.6987, 0.1284, 0.8863], ["O", 0.0977, 0.8514, 0.9408], ["O", 0.2678, 0.7094, 0.8324], ["O", 0.5941, 0.3089, 0.854], ["Ca", 0.8843, 0.8718, 0.9182], ["Si", 0.7729, 0.8233, 0.5888], ["O", 0.3694, 0.9288, 0.8339], ["O", 0.6004, 0.231, 0.7403], ["Si", 0.8803, 0.3811, 0.5741], ["O", 0.9433, 0.2663, 0.5934], ["O", 0.2027, 0.5376, 0.4558], ["O", 0.304, 0.4712, 0.5203], ["O", 0.36, 0.4727, 0.6212], ["Si", 0.4116, 0.5124, 0.7119], ["O", 0.4544, 0.8893, 0.6857], ["O", 0.9808, 0.4321, 0.458], ["O", 0.1388, 0.1656, 0.623], ["Si", 0.2896, 0.5873, 0.6412], ["Ca", 0.2358, 0.138, 0.8385], ["O", 0.6276, 0.7774, 0.5908], ["Si", 0.5444, 0.8056, 0.551], ["O", 0.9048, 0.3882, 0.5277], ["O", 0.4521, 0.3947, 0.687], ["O", 0.1513, 0.3534, 0.5769], ["O", 0.1341, 0.6565, 0.9855], ["O", 0.9382, 0.5982, 0.6626], ["O", 0.6559, 0.6038, 0.9786], ["O", 0.547, 0.9494, 0.4632], ["O", 0.3253, 0.2846, 0.8], ["Si", 0.4275, 0.3604, 0.6409], ["O", 0.1427, 0.4534, 0.9466], ["Si", 0.146, 0.666, 0.4693], ["Ca", 0.4956, 0.5449, 0.5325], ["Ca", 0.2592, 0.2679, 0.5298], ["O", 0.7256, 0.223, 0.6853], ["O", 0.6975, 0.7902, 0.9008], ["Ca", 0.1634, 0.6537, 0.922], ["O", 0.9362, 0.6555, 0.9159], ["O", 0.7538, 0.1821, 0.8156], ["O", 0.8926, 0.8465, 0.9825], ["Si", 0.0433, 0.3668, 0.9322], ["Si", 0.4829, 0.9808, 0.8066], ["O", 0.7293, 0.0272, 0.5092], ["O", 0.0075, 0.9961, 0.4666], ["O", 0.0617, 0.6439, 0.7892], ["Si", 0.6359, 0.0666, 0.9265], ["O", 0.3274, 0.15, 0.575], ["Si", 0.3511, 0.803, 0.8564], ["O", 0.148, 0.5822, 0.6263], ["O", 0.5056, 0.769, 0.9464], ["O", 0.2981, 0.3258, 0.4594], ["O", 0.0537, 0.3825, 0.6479], ["Si", 0.6724, 0.0353, 0.5533], ["O", 0.0392, 0.0965, 0.8346], ["O", 0.9601, 0.4249, 0.8981], ["Si", 0.2207, 0.9142, 0.9284], ["O", 0.5501, 0.9553, 0.5494], ["O", 0.098, 0.6834, 0.5127], ["Si", 0.6866, 0.9851, 0.4657], ["Si", 0.0877, 0.1155, 0.9285], ["Ca", 0.717, 0.6036, 0.9134], ["O", 0.9222, 0.3391, 0.818], ["O", 0.6828, 0.0902, 0.4333], ["Si", 0.4947, 0.4026, 0.8667], ["Ca", 0.0603, 0.7896, 0.7453], ["Si", 0.1591, 0.6162, 0.8215], ["O", 0.5402, 0.4862, 0.9038], ["O", 0.7316, 0.627, 0.7562], ["Ca", 0.9133, 0.2096, 0.8723], ["O", 0.9645, 0.927, 0.78], ["O", 0.5031, 0.1172, 0.6843], ["Ca", 0.7578, 0.872, 0.7576], ["Ca", 0.3983, 0.2304, 0.7389], ["O", 0.8449, 0.7769, 0.5527], ["O", 0.1224, 0.1228, 0.9758], ["O", 0.1631, 0.0665, 0.7741], ["O", 0.0855, 0.5898, 0.8624], ["O", 0.7127, 0.6608, 0.6792], ["Si", 0.8488, 0.713, 0.6709], ["O", 0.4342, 0.3684, 0.9693], ["O", 0.5201, 0.6069, 0.7126], ["Si", 0.3127, 0.4629, 0.4731], ["O", 0.0347, 0.6767, 0.4394], ["O", 0.24, 0.8584, 0.7477], ["O", 0.6926, 0.005, 0.7175], ["Si", 0.2824, 0.1495, 0.619], ["O", 0.393, 0.0411, 0.7733], ["Ca", 0.3304, 0.9705, 0.5485], ["Si", 0.0188, 0.5164, 0.6352], ["Si", 0.5615, 0.8244, 0.9075], ["O", 0.5438, 0.3664, 0.5425], ["Si", 0.6168, 0.3071, 0.5764], ["Si", 0.0761, 0.289, 0.6106], ["Si", 0.9316, 0.3287, 0.4851], ["Ca", 0.8771, 0.5274, 0.7917], ["O", 0.4039, 0.7859, 0.548], ["O", 0.805, 0.335, 0.7545], ["O", 0.1395, 0.1344, 0.4326], ["O", 0.9544, 0.3105, 0.9638], ["O", 0.9619, 0.0661, 0.9174], ["O", 0.585, 0.8996, 0.7929], ["Ca", 0.9255, 0.8082, 0.4971], ["O", 0.2253, 0.4945, 0.81], ["Si", 0.7055, 0.3163, 0.7211]]}, "structure_after_r2scan": {"lattice_angstrom": [[11.336, 0.0, 0.0], [0.0, 11.336, 0.0], [0.0, 0.0, 34.247]], "sites_fractional": [["Ga", 0.0172, 0.0153, 0.4106], ["Ga", 0.2344, 0.2531, 0.4128], ["Ga", 0.9962, 0.5261, 0.4162], ["Ga", 0.2643, 0.779, 0.4058], ["Ga", 0.4942, 0.9855, 0.4114], ["Ga", 0.7465, 0.2256, 0.4188], ["Ga", 0.519, 0.5297, 0.4138], ["Ga", 0.7197, 0.7544, 0.4113], ["As", 0.1189, 0.3903, 0.3737], ["As", 0.3759, 0.1334, 0.3759], ["As", 0.1178, 0.8777, 0.3692], ["As", 0.3723, 0.6231, 0.3707], ["As", 0.6255, 0.3696, 0.3792], ["As", 0.8802, 0.1317, 0.3723], ["As", 0.624, 0.8846, 0.3663], ["As", 0.8591, 0.6284, 0.374], ["Ga", 0.0048, 0.2567, 0.331], ["Ga", 0.2538, 0.0051, 0.3315], ["Ga", 0.9917, 0.7443, 0.331], ["Ga", 0.2498, 0.4989, 0.3302], ["Ga", 0.501, 0.2531, 0.3328], ["Ga", 0.7569, 0.0057, 0.3299], ["Ga", 0.4985, 0.7494, 0.33], ["Ga", 0.745, 0.4951, 0.3325], ["As", 0.125, 0.125, 0.2896], ["As", 0.375, 0.375, 0.2896], ["As", 0.125, 0.625, 0.2896], ["As", 0.375, 0.875, 0.2896], ["As", 0.625, 0.125, 0.2896], ["As", 0.875, 0.375, 0.2896], ["As", 0.625, 0.625, 0.2896], ["As", 0.875, 0.875, 0.2896], ["Ga", 0.0, 0.0, 0.2483], ["Ga", 0.25, 0.25, 0.2483], ["Ga", 0.0, 0.5, 0.2483], ["Ga", 0.25, 0.75, 0.2483], ["Ga", 0.5, 0.0, 0.2483], ["Ga", 0.75, 0.25, 0.2483], ["Ga", 0.5, 0.5, 0.2483], ["Ga", 0.75, 0.75, 0.2483], ["As", 0.125, 0.375, 0.2069], ["As", 0.375, 0.125, 0.2069], ["As", 0.125, 0.875, 0.2069], ["As", 0.375, 0.625, 0.2069], ["As", 0.625, 0.375, 0.2069], ["As", 0.875, 0.125, 0.2069], ["As", 0.625, 0.875, 0.2069], ["As", 0.875, 0.625, 0.2069], ["Ga", 0.0, 0.25, 0.1655], ["Ga", 0.25, 0.0, 0.1655], ["Ga", 0.0, 0.75, 0.1655], ["Ga", 0.25, 0.5, 0.1655], ["Ga", 0.5, 0.25, 0.1655], ["Ga", 0.75, 0.0, 0.1655], ["Ga", 0.5, 0.75, 0.1655], ["Ga", 0.75, 0.5, 0.1655], ["As", 0.125, 0.125, 0.1241], ["As", 0.375, 0.375, 0.1241], ["As", 0.125, 0.625, 0.1241], ["As", 0.375, 0.875, 0.1241], ["As", 0.625, 0.125, 0.1241], ["As", 0.875, 0.375, 0.1241], ["As", 0.625, 0.625, 0.1241], ["As", 0.875, 0.875, 0.1241], ["Ga", 0.9983, 0.0004, 0.0848], ["Ga", 0.2542, 0.2512, 0.0825], ["Ga", 0.0025, 0.4965, 0.0827], ["Ga", 0.2591, 0.7444, 0.0809], ["Ga", 0.5021, 0.9956, 0.0811], ["Ga", 0.7525, 0.2456, 0.0833], ["Ga", 0.4972, 0.4977, 0.0808], ["Ga", 0.7532, 0.7464, 0.0826], ["As", 0.1323, 0.3747, 0.0405], ["As", 0.3824, 0.132, 0.0393], ["As", 0.1295, 0.8834, 0.046], ["As", 0.3739, 0.6143, 0.0359], ["As", 0.6269, 0.3618, 0.0405], ["As", 0.8685, 0.1115, 0.0418], ["As", 0.6221, 0.8613, 0.0397], ["As", 0.8944, 0.6338, 0.0422], ["Ga", 0.0075, 0.2318, 0.008], ["Ga", 0.2337, 0.021, 0.0051], ["Ga", 0.0245, 0.7791, 0.996], ["Ga", 0.2151, 0.5195, 0.9909], ["Ga", 0.5041, 0.247, 0.9932], ["Ga", 0.7743, 0.9562, 0.0013], ["Ga", 0.5298, 0.7093, 0.9959], ["Ga", 0.736, 0.5261, 0.0159], ["O", 0.7953, 0.2843, 0.4653], ["O", 0.2446, 0.7572, 0.4605], ["O", 0.721, 0.9939, 0.9513], ["O", 0.558, 0.1644, 0.9512], ["O", 0.3588, 0.4359, 0.7532], ["O", 0.1982, 0.0833, 0.5049], ["Si", 0.3719, 0.9886, 0.6807], ["O", 0.5301, 0.2986, 0.6195], ["O", 0.8148, 0.7651, 0.6311], ["O", 0.6286, 0.1459, 0.568], ["O", 0.3134, 0.2286, 0.6431], ["O", 0.2718, 0.5359, 0.6873], ["O", 0.8712, 0.7559, 0.7087], ["O", 0.3911, 0.8658, 0.4161], ["O", 0.4295, 0.4522, 0.8267], ["O", 0.3162, 0.5475, 0.9424], ["O", 0.7157, 0.3604, 0.577], ["Si", 0.8349, 0.2349, 0.7895], ["O", 0.3383, 0.6738, 0.6282], ["Si", 0.6084, 0.0986, 0.7055], ["O", 0.7644, 0.8602, 0.4535], ["O", 0.3022, 0.9999, 0.6393], ["O", 0.2701, 0.0413, 0.7116], ["Si", 0.6189, 0.1624, 0.8458], ["O", 0.1734, 0.0362, 0.907], ["O", 0.9175, 0.1372, 0.7691], ["Si", 0.6424, 0.5618, 0.7158], ["O", 0.5772, 0.7011, 0.5187], ["O", 0.0764, 0.2444, 0.9101], ["O", 0.2908, 0.9364, 0.964], ["Si", 0.2458, 0.9734, 0.7538], ["Ca", 0.1025, 0.5129, 0.5483], ["Si", 0.9975, 0.0365, 0.7917], ["Ca", 0.4631, 0.7517, 0.4661], ["O", 0.0113, 0.2204, 0.4908], ["O", 0.36, 0.3489, 0.8934], ["O", 0.6558, 0.4227, 0.7048], ["O", 0.7424, 0.9494, 0.5863], ["O", 0.5073, 0.0872, 0.8309], ["Si", 0.9295, 0.5535, 0.8814], ["Si", 0.32, 0.4081, 0.7991], ["Si", 0.0885, 0.1061, 0.477], ["O", 0.8186, 0.5595, 0.8529], ["O", 0.4596, 0.7579, 0.8728], ["Ca", 0.5039, 0.734, 0.6528], ["O", 0.6077, 0.6542, 0.4315], ["O", 0.9234, 0.4807, 0.5929], ["O", 0.5245, 0.9624, 0.9098], ["Si", 0.3988, 0.4386, 0.9312], ["O", 0.4322, 0.5158, 0.4629], ["O", 0.2499, 0.8171, 0.8967], ["O", 0.6797, 0.116, 0.8864], ["O", 0.0793, 0.8461, 0.9426], ["O", 0.2461, 0.6958, 0.8348], ["O", 0.5728, 0.2956, 0.8547], ["Ca", 0.8665, 0.866, 0.9199], ["Si", 0.7593, 0.8042, 0.5891], ["O", 0.3461, 0.9171, 0.835], ["O", 0.5761, 0.209, 0.7403], ["Si", 0.8573, 0.3642, 0.5718], ["O", 0.9206, 0.2485, 0.5904], ["O", 0.1952, 0.5362, 0.4555], ["O", 0.289, 0.4641, 0.5199], ["O", 0.3431, 0.4465, 0.6201], ["Si", 0.3869, 0.4871, 0.7101], ["O", 0.427, 0.8655, 0.6885], ["O", 0.9748, 0.4344, 0.4592], ["O", 0.1166, 0.1414, 0.6196], ["Si", 0.269, 0.5602, 0.639], ["Ca", 0.2121, 0.1228, 0.84], ["O", 0.6137, 0.7608, 0.5919], ["Si", 0.5298, 0.7879, 0.5521], ["O", 0.8972, 0.386, 0.5271], ["O", 0.4271, 0.3662, 0.6869], ["O", 0.1352, 0.3284, 0.5734], ["O", 0.1259, 0.6549, 0.9869], ["O", 0.9221, 0.5735, 0.6631], ["O", 0.6488, 0.6018, 0.9796], ["O", 0.5435, 0.9425, 0.4642], ["O", 0.3, 0.2687, 0.8004], ["Si", 0.4074, 0.3335, 0.6402], ["O", 0.1171, 0.4523, 0.9471], ["Si", 0.1389, 0.6648, 0.4694], ["Ca", 0.4803, 0.5258, 0.5324], ["Ca", 0.2855, 0.2601, 0.5324], ["O", 0.7013, 0.1965, 0.6856], ["O", 0.6787, 0.7865, 0.9003], ["Ca", 0.1404, 0.6483, 0.9228], ["O", 0.9166, 0.6488, 0.9158], ["O", 0.73, 0.1669, 0.8155], ["O", 0.879, 0.8449, 0.9841], ["Si", 0.0199, 0.3625, 0.9335], ["Si", 0.4602, 0.9673, 0.8079], ["O", 0.7262, 0.0135, 0.5104], ["O", 0.0051, 0.9905, 0.466], ["O", 0.0394, 0.6326, 0.7907], ["Si", 0.6177, 0.0591, 0.9275], ["O", 0.3141, 0.1145, 0.5749], ["Si", 0.3291, 0.7918, 0.858], ["O", 0.1286, 0.5567, 0.6235], ["O", 0.4924, 0.7588, 0.9474], ["O", 0.2903, 0.3206, 0.4593], ["O", 0.0354, 0.3576, 0.6448], ["Si", 0.6629, 0.0153, 0.5535], ["O", 0.0141, 0.0828, 0.8361], ["O", 0.9324, 0.4168, 0.8996], ["Si", 0.2011, 0.9087, 0.9295], ["O", 0.5425, 0.9355, 0.5479], ["O", 0.0865, 0.6768, 0.5126], ["Si", 0.6834, 0.9765, 0.466], ["Si", 0.0685, 0.1111, 0.9302], ["Ca", 0.6954, 0.5994, 0.9134], ["O", 0.8954, 0.3264, 0.8181], ["O", 0.6837, 0.0842, 0.4351], ["Si", 0.4733, 0.3902, 0.8667], ["Ca", 0.0355, 0.7753, 0.7461], ["Si", 0.1382, 0.6028, 0.8225], ["O", 0.5198, 0.4786, 0.9025], ["O", 0.7026, 0.6023, 0.7551], ["Ca", 0.8908, 0.2004, 0.8739], ["O", 0.9393, 0.9114, 0.7819], ["O", 0.4766, 0.0928, 0.6854], ["Ca", 0.7294, 0.8499, 0.7592], ["Ca", 0.3726, 0.211, 0.7389], ["O", 0.8307, 0.7607, 0.5525], ["O", 0.1085, 0.1198, 0.9769], ["O", 0.1402, 0.0485, 0.7764], ["O", 0.0652, 0.5742, 0.8632], ["O", 0.6929, 0.6358, 0.6777], ["Si", 0.8303, 0.6876, 0.6707], ["O", 0.4242, 0.3673, 0.9701], ["O", 0.4963, 0.5814, 0.7099], ["Si", 0.3021, 0.4576, 0.4726], ["O", 0.029, 0.6763, 0.4391], ["O", 0.2164, 0.8398, 0.7515], ["O", 0.6659, 0.9814, 0.7187], ["Si", 0.2599, 0.1196, 0.6176], ["O", 0.3714, 0.0245, 0.774], ["Ca", 0.3175, 0.9534, 0.5382], ["Si", 0.0001, 0.493, 0.6339], ["Si", 0.5426, 0.8182, 0.9083], ["O", 0.5002, 0.3337, 0.5449], ["Si", 0.5915, 0.2825, 0.5759], ["Si", 0.0568, 0.266, 0.6065], ["Si", 0.9174, 0.3284, 0.4833], ["Ca", 0.8528, 0.5134, 0.792], ["O", 0.3896, 0.7738, 0.5515], ["O", 0.7802, 0.3146, 0.7539], ["O", 0.1297, 0.1344, 0.4309], ["O", 0.9356, 0.3072, 0.9667], ["O", 0.9421, 0.0614, 0.9199], ["O", 0.5628, 0.8847, 0.7952], ["Ca", 0.917, 0.8031, 0.4971], ["O", 0.2046, 0.4825, 0.8095], ["Si", 0.6816, 0.2928, 0.7204]]}, "definitions": "The barrier for holes is the channel's valence edge less the insulator's, and that for electrons is the insulator's conduction edge less the channel's. By our own rule, the glass's valence edge passes over one filled level for every 20 anions, which in oxides usually puts it 0.2 to 0.7 eV under the highest, and with nitrogen can put it further. Its conduction edge passes over up to as many empty levels that are spread over fewer than ten atoms.", "run_times": ["r²SCAN and HSE06 on the channel's crystal in our DFT code (8 atoms): 46 s on 16 vCPUs (Intel Xeon).", "melt, quench and vibrations of the glass with PET-MAD, 6 runs (116 atoms): 2,373 to 3,043 s each on 4 vCPUs (AMD EPYC).", "r²SCAN relaxation of the glass in our DFT code, 6 runs (116 atoms): 282 to 1,093 s each on 16 vCPUs (AMD EPYC, Intel Xeon).", "levels of the glass in our DFT code, once with HSE06 and twice with dielectric-dependent PBE0, 6 runs (116 atoms): 269 to 482 s each on 16 vCPUs (AMD EPYC, Intel Xeon).", "melt and quench of the insulator on the channel with PET-MAD, 10 runs (243 atoms): 839 to 1,523 s each on 16 vCPUs (AMD EPYC, Intel Xeon).", "r²SCAN relaxation of the stack in our DFT code, 10 runs (243 atoms): 170 to 645 s each on 16 vCPUs (AMD EPYC, Intel Xeon)."]}